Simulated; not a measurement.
{"formula": "B2O3", "space_group": "Cmc2_1", "property": "point defect", "of": {"defect": "Si on B's site"}, "method": {"name": "r²SCAN supercell at one k-point, searched from several starting structures in PBEsol, corrected for its size, and set against HSE06's band edges", "program": "VASP 6.6.1, with our DFT code for the band edges and the permittivity, and pydefect 0.10.1 for the correction"}, "notes": ["Charges from +1 to −3 were calculated, in a supercell of 120 atoms whose images lie 10.0 Å apart. There, at one mean-value k-point, away from Γ, VASP relaxed 20 defect structures with PBEsol, and then, with r²SCAN, the best at each charge that the defect held. A relaxation stops, often at its first step in the second functional, once it is predicted to gain under 4 meV more in the first or 8 meV in the second, and that gain is counted. One that runs out of steps may have up to 50 meV left. The size correction (after Kumagai and Oba) uses a static permittivity of 6.1 to 6.3 by axis.", "The remaining notes are on the crystal's structure and ground state.", "The measured crystal that matches it was made under high pressure, and may be only metastable at normal pressure.", "A real form can lie above another if it is made at high pressure or temperature. DFT can also misrank two forms, as r²SCAN puts rutile above anatase, and hcp Co above bcc.", "The gap in r²SCAN is typically 20 to 30% too narrow, by our tests."], "caution": "Some of these results are doubtful; see the notes after them.", "structure": {"cell": {"a": 7.809, "b": 4.617, "c": 4.132}, "sites": [["B", "8b", 0.1651, 0.1591, 0], ["O", "4a", 0, 0.2453, 0.9325], ["O", "8b", 0.2091, 0.1304, 0.3505]], "relaxed_in": "r²SCAN", "starting_structure": "a measured one from the Crystallography Open Database"}, "values": {"host_band_gap_eV": 10.64, "stable_charges": [1, -1], "further_charges_may_be_stable": true, "transition_levels": [{"charges": "+1/-1", "above_valence_band_eV": 6.27, "below_conduction_band_eV": 4.37}], "formation_energy_with_fermi_level_at_valence_band_top_eV": {"+1": -2.17, "0": 4.91, "-1": 10.36}, "formation_energy_with_fermi_level_in_mid_gap_eV": 3.15, "growth_for_these_energies": {"favours_the_defect": "most", "chemical_potentials_from_elements_at_0_K_eV": {"Si": -0.88, "B": -0.2}, "in_equilibrium_with": ["solid B₆O from the Materials Project", "solid SiO₂ from the Materials Project"]}}, "ground_state": {"method": "r²SCAN", "program": "our DFT code", "energy_above_hull_meV_per_atom": 11, "magnetic_order": "none"}, "notes_on_the_results": {"notes": ["Aligned by the mean electrostatic potential, HSE06's valence-band top lies 0.94 eV below r²SCAN's, and its conduction-band bottom 0.34 eV above r²SCAN's, whose gap is 9.35 eV with the supercell's settings. Unless it is said below, a deep level stays put while those edges move, so its depth changes by that edge's shift.", "The level (+1/−1) takes more than one electron at once (negative U), and there the charge 0 lies 0.82 eV higher.", "At a charge of +1, it has 4 O at 1.55 to 1.64 Å, where B had 4 O at 1.38 to 1.51 Å. At a charge of −1, it has 4 O at 1.57 to 1.88 Å, where B had 4 O at 1.38 to 1.51 Å, and lies 0.4 Å off the site, and one B atom has moved 1.0 Å off its site. At a charge of −3, it has 3 O at 1.57 to 1.72 Å, where B had 4 O at 1.38 to 1.51 Å (of which 1 O is now 2.35 Å away), and lies 0.8 Å off the site, and 2 B atoms have moved 0.8 to 1.0 Å off their sites.", "At a charge of −3, but for the move of the conduction-band bottom to HSE06's, electrons are bound hardly more deeply than in the perfect crystal, if at all, and may lie on the host. So that charge isn't counted. Whether a charge more negative than −1 is stable isn't known, since that turns on an energy that this method can't give.", "These numbers aren't settled, and are only for information. With the Fermi level at the valence-band top, the formation energy came out at 18.78 eV at a charge of −2 and 26.11 eV at −3. Counted from the valence-band top, the runs put the level (−1/−3) at 7.87 eV.", "O₂ is taken as no richer than at 1000 K and 1 bar, and all else is at 0 K. With the Fermi level less than 2.17 eV above the valence-band top, or less than 0.28 eV below the conduction-band bottom, its energy is below zero, so it would form until it had pushed the Fermi level back.", "Only the nearest neighbours are listed, so longer bonds may be left out. HSE06 often makes so wide a gap too narrow, by a few tenths of an eV or, in the widest, by over 2 eV, so levels may lie further from one edge or both than is given, and one just inside the true gap may be missed. The edges' error also passes into the formation energies of charged states, and of those with a shallow or localised carrier.", "The remaining notes are on the crystal's structure and ground state.", "The crystal lies 11 meV per atom above another structure of this formula, a measured one (COD 1510796) in space group P3_121."], "on_the_method": {"known_error": "Twenty donors' levels were 0.15 eV from measured ones on average, but the seven deeper than 0.1 eV were 0.4 off and the worst 1.4; formation energies were 0.5 eV off for Schottky and Frenkel pairs, nearly all in halides, and a like calculation of neutral oxygen vacancies was 0.8 eV off."}}, "run_times": {"this_property": ["Our DFT code, r²SCAN single point (10 atoms, 120 k-points): 6 s on 4 vCPUs (AMD EPYC).", "Our DFT code, HSE06 single point with band energies (10 atoms, 64 k-points, bands at 4 k-points): 16 s on 16 vCPUs (AMD EPYC).", "Our DFT code, r²SCAN single point with band energies (10 atoms, 7×7×7 k-mesh, bands at 4 k-points): 8 s on 4 vCPUs (AMD EPYC).", "Our DFT code, r²SCAN DFPT Γ-point phonons, permittivity and Born charges with their ground state (10 atoms, 120 k-points, further k-points of its own for the field's response): 11 s on 16 vCPUs (AMD EPYC).", "pydefect, finite-size charge corrections, 21 runs: 2 to 4 s each on 4 vCPUs, summing to 57 s.", "Its runs, timed or not, include those on the perfect crystal, and any on an element, but not those behind its hull of competing phases."]}}